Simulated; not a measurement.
{"formula": "SrMg2Zn3", "space_group": "Cmcm", "property": "plasma frequency and Fermi velocity", "method": {"name": "r²SCAN", "program": "The DFT code and BoltzTraP2 26.3.1", "known_error": "In our tests on 28 metals, its plasma frequencies missed the measured ones by 13% in the median and were mostly too high, most of all in the magnets Fe and FeSn, at 1.7 and 2.6 times the measured."}, "notes": ["BoltzTraP2 interpolated the bands from 888 irreducible k-points. The sums over the Fermi surface are at 300 K, without spin–orbit coupling. The plasma frequency is Drude's, unscreened. All electrons are taken to have one mean free path λ, which isn't calculated. Correlations that make electrons heavier are left out."], "values": {"plasma_frequency_eV": 4.07, "rms_fermi_velocity_1e5_m_per_s": 5.99, "resistivity_times_mean_free_path_1e-16_ohm_m2": 19.2, "lowest_plasma_frequency_eV": 3.76, "highest_plasma_frequency_eV": 4.31, "resistivity_times_mean_free_path_along_best_axis_1e-16_ohm_m2": 16.9, "resistivity_times_mean_free_path_along_worst_axis_1e-16_ohm_m2": 21.2}, "structure": {"cell": {"a": 10.795, "b": 8.35, "c": 5.976}, "sites": [["Sr", "4c", 0, 0.1775, 0.25], ["Mg", "8e", 0.2924, 0, 0], ["Zn", "4c", 0, 0.5793, 0.25], ["Zn", "8g", 0.1598, 0.7894, 0.25]], "relaxed_in": "r²SCAN", "starting_structure": "a calculated one from the Alexandria database"}, "ground_state": {"method": "r²SCAN", "program": "dft", "energy_above_hull_meV_per_atom": 32, "magnetic_order": "none"}, "notes_on_the_results": {"notes": ["The plasma frequency is 4.31 eV along b, 4.13 along a and 3.76 along c, with a root mean square of 4.07. On their own k-mesh, these sums have 0.40 states per eV and atom at the Fermi level.", "The resistivity times λ is 16.9 × 10⁻¹⁶ Ω m² along b, 20.0 along a and 21.2 along c, with a harmonic mean of 19.2."]}, "run_times": {"this_property": ["r²SCAN single point with band energies, 7 runs (12 atoms, 180 k-points): from 10 s (bands at 58 k-points) to 24 s (bands at 320 k-points) on 16 vCPUs (AMD EPYC), summing to 1.9 min.", "BoltzTraP2, band interpolation and Boltzmann transport, 4 runs (12 atoms): from 5 s (6 bands, 58 irreducible k-points) to 11 s (7 bands, 888 irreducible k-points) on 4 vCPUs (AMD EPYC), summing to 30 s.", "Together these used 33 vCPU-minutes."]}}